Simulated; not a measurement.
{"material": "Sc on H-terminated diamond(001)", "family": "contacts to diamond", "design": {"semiconductor": "diamond", "face": "(001)", "contact": "Sc", "termination": "H"}, "name": "Sc on H-terminated diamond(001)", "semiconductor": "diamond", "semiconductor_face": "(001)", "contact": "Sc", "contact_structure": "hcp", "contact_space_group": "P6_3/mmc", "spin": "none, so any magnetic order is left out", "terminating_element": "H", "segregated_element": null, "method": "Periodic cells of alternating semiconductor and contact, each with two interfaces and its own orientation of the contact, which takes the strain. The learned potential PET-MAD chose each cell's endings and arrangement. Our DFT code then relaxed all but the semiconductor's middle in r²SCAN (PAW, 480 eV). A barrier joins r²SCAN's Fermi level to the bulk's HSE06 band edges through the electrostatic potential in that middle, with spin–orbit coupling in the valence edge. It and the interface energy are means of the cell's two interfaces. The interface energy is against the bulk semiconductor and the strained contact, whose strain energy is the learned potential's, at the chemical potentials given, which are in the middle of any range that is left free, and against the pure element for any added atoms. That with no reservoir has each cell at the potentials that favour it least, of those that the two crystals allow. A relaxation has settled once its forces are under 0.12 eV/Å and the next step promises under 0.03 eV, or once they are under 0.35 eV/Å and two steps have gained under 0.03 eV.", "check_against_measurements": {"summary": "This method failed its comparison with measurements on such contacts. Against published hole barriers of 38 contacts on bare or terminated diamond, it was 0.62 eV off (root mean square), and 0.31 eV too high on average. The difference between two contacts or terminations was 0.66 eV off, which ties with the 0.67 eV of predicting none. Compounds and interface energies are unchecked. That comparison came before terminated faces were made to keep their order, and a rerun of most of those cases was no better. The calculated gap is 5.30 eV, against a measured 5.47 (as quoted by Baumann and Nemanich, Journal of Applied Physics 83, 2072, 1998). So these values are this method's, and aren't known to be a real contact's.", "properties": {}}, "notes": ["with one cell, the barrier is that of the arrangement found, and another search could give a different one", "every interface is clean and at 0 K; the search lets the outer 3 to 4 Å of each crystal mix, which for a reactive metal can take up most or all of the contact, as that may be only 11 Å thick", "the search is short and can miss the lowest arrangement, and the barriers have no image lowering or band bending", "the k-mesh is shifted to leave out the zone's centre, so states at a band's very edge aren't sampled; a negative barrier means that the Fermi level lies in the band, and its size is rough", "VASP supplied the band edges' small steps from the k-mesh to the true extrema, and the spin–orbit shift", "each face has one terminating atom for each of its outer atoms, and the search favoured arrangements that keep that layer on it under the contact"], "electron_barrier_eV": 4.42, "hole_barrier_eV": 0.87, "hse06_band_gap_eV": 5.3, "interface_energy_J_per_m2": 1.35, "interface_energy_with_no_reservoir_J_per_m2": 1.35, "values_are": "means over the cells", "cells_without_a_result": 0, "barrier_standard_error_eV": 0.14, "barrier_standard_error_is": "from the 0.14 eV by which such a contact's cells usually scatter", "chemical_potentials_against_the_elements_eV": {"C": 0.0, "Sc": 0.0}, "cells": [{"contact_face": "(10-10)", "contact_strains_percent": [0.9, -2.9], "area_angstrom2": 50.7, "formula": "C176H16Sc30", "electron_barrier_eV": 4.42, "hole_barrier_eV": 0.87, "interface_energy_J_per_m2": 1.35, "rough_electron_barriers_at_the_semiconductors_upper_and_lower_faces_from_the_field_in_its_middle_eV": [4.55, 4.3], "k_mesh": [6, 4, 1], "largest_force_eV_per_angstrom": 0.225, "relaxation_settled": true, "thickest_mixed_layer_angstrom": 0.0, "contact_atoms": 30, "contact_atoms_over_3.6_angstrom_from_the_semiconductors": 30, "structure_from_the_learned_potential": {"lattice_angstrom": [[5.035, 0.0, 0.0], [0.0, 10.071, 0.0], [0.025, -0.028, 39.442]], "species": ["Sc", "Sc", "Sc", "Sc", "Sc", "Sc", "Sc", "Sc", "Sc", "H", "H", "H", "H", "H", "H", "H", "H", "C", "C", "C", "C", "C", "C", "C", "C", "C", "C", "C", "C", "C", "C", "C", "C", "C", "C", "C", "C", "C", "C", "C", "C", "C", "C", "C", "C", "C", "C", "C", "C", "C", "C", "C", "C", "C", "C", "C", "C", "C", "C", "C", "C", "C", "C", "C", "C", "C", "C", "C", "C", "C", "C", "C", "C", "C", "C", "C", "C", "C", "C", "C", "C", "C", "C", "C", "C", "C", "C", "C", "C", "C", "C", "C", "C", "C", "C", "C", "C", "C", "C", "C", "C", "C", "C", "C", "C", "C", "C", "C", "C", "C", "C", "C", "C", "C", "C", "C", "C", "C", "C", "C", "C", "C", "C", "C", "C", "C", "C", "C", "C", "C", "C", "C", "C", "C", "C", "C", "C", "C", "C", "C", "C", "C", "C", "C", "C", "C", "C", "C", "C", "C", "C", "C", "C", "C", "C", "C", "C", "C", "C", "C", "C", "C", "C", "C", "C", "C", "C", "C", "C", "C", "C", "C", "C", "C", "C", "C", "C", "C", "C", "C", "C", "C", "C", "C", "C", "C", "C", "C", "C", "C", "C", "C", "C", "H", "H", "H", "H", "H", "H", "H", "H", "Sc", "Sc", "Sc", "Sc", "Sc", "Sc", "Sc", "Sc", "Sc", "Sc", "Sc", "Sc", "Sc", "Sc", "Sc", "Sc", "Sc", "Sc", "Sc", "Sc", "Sc"], "cartesian_positions_angstrom": [[0.006, 1.268, -15.448], [0.006, 7.981, -15.425], [0.006, 4.626, -15.426], [2.521, 1.268, -13.703], [2.521, 7.975, -13.66], [2.521, 4.631, -13.661], [0.008, 2.941, -12.706], [0.007, 9.67, -12.702], [0.008, 6.306, -12.671], [1.248, 1.264, -9.826], [3.785, 8.803, -9.82], [1.271, 6.295, -9.827], [3.793, 1.255, -9.837], [1.256, 8.814, -9.828], [3.777, 6.298, -9.825], [1.257, 3.788, -9.826], [3.784, 3.792, -9.817], [0.813, 6.291, -8.827], [0.811, 1.259, -8.82], [4.229, 6.297, -8.822], [4.231, 1.256, -8.831], [4.231, 8.812, -8.817], [0.814, 8.814, -8.823], [4.232, 3.777, -8.816], [0.815, 3.775, -8.822], [1.166, 7.551, -8.018], [1.172, 0.0, -8.013], [3.871, 7.555, -8.011], [3.872, 5.039, -8.013], [3.875, 2.512, -8.017], [3.873, 0.002, -8.015], [1.167, 5.035, -8.015], [1.173, 2.518, -8.013], [2.516, 7.547, -7.206], [2.526, 2.523, -7.204], [2.518, 5.04, -7.207], [2.522, 10.065, -7.204], [5.04, -0.0, -7.026], [5.038, 5.036, -7.025], [0.005, 7.556, -7.025], [5.04, 2.519, -7.027], [2.52, 8.805, -6.279], [2.519, 6.294, -6.273], [2.518, 3.785, -6.277], [2.52, 1.26, -6.285], [5.037, 3.776, -6.176], [5.038, 1.259, -6.177], [5.037, 8.814, -6.176], [-0.001, 6.295, -6.175], [3.765, 8.816, -5.337], [1.274, 8.812, -5.338], [3.763, 6.295, -5.332], [1.271, 3.775, -5.337], [3.765, 3.773, -5.338], [1.272, 6.294, -5.336], [1.276, 1.258, -5.339], [3.762, 1.258, -5.342], [3.762, 7.557, -4.45], [1.273, 7.554, -4.448], [3.763, 10.074, -4.45], [3.763, 2.515, -4.449], [3.763, 5.032, -4.449], [1.273, 10.071, -4.449], [1.272, 5.035, -4.448], [1.273, 2.516, -4.449], [2.518, 7.553, -3.561], [2.518, 0.0, -3.561], [2.518, 2.518, -3.561], [2.518, 5.036, -3.561], [0.0, 7.553, -3.561], [0.0, 0.0, -3.561], [0.0, 2.518, -3.561], [5.036, 5.036, -3.561], [2.518, 8.812, -2.67], [2.518, 1.259, -2.67], [2.518, 3.777, -2.67], [2.518, 6.294, -2.67], [0.0, 8.812, -2.67], [0.0, 1.259, -2.67], [5.036, 3.777, -2.67], [5.036, 6.294, -2.67], [3.777, 6.294, -1.78], [3.777, 8.812, -1.78], [3.777, 1.259, -1.78], [3.777, 3.777, -1.78], [1.259, 6.294, -1.78], [1.259, 8.812, -1.78], [1.259, 1.259, -1.78], [1.259, 3.777, -1.78], [3.777, 7.553, -0.89], [3.777, 10.071, -0.89], [3.777, 2.518, -0.89], [3.777, 5.036, -0.89], [1.259, 7.553, -0.89], [1.259, 10.071, -0.89], [1.259, 2.518, -0.89], [1.259, 5.036, -0.89], [0.0, 5.036, 0.0], [0.0, 7.553, 0.0], [0.0, 0.0, 0.0], [0.0, 2.518, 0.0], [2.518, 5.036, 0.0], [2.518, 7.553, 0.0], [2.518, 0.0, 0.0], [2.518, 2.518, 0.0], [0.0, 6.294, 0.89], [0.0, 8.812, 0.89], [0.0, 1.259, 0.89], [5.036, 3.777, 0.89], [2.518, 6.294, 0.89], [2.518, 8.812, 0.89], [2.518, 1.259, 0.89], [2.518, 3.777, 0.89], [1.259, 3.777, 1.78], [1.259, 6.294, 1.78], [1.259, 8.812, 1.78], [1.259, 1.259, 1.78], [3.777, 3.777, 1.78], [3.777, 6.294, 1.78], [3.777, 8.812, 1.78], [3.777, 1.259, 1.78], [1.259, 5.036, 2.67], [1.259, 7.553, 2.67], [1.259, 0.0, 2.67], [1.259, 2.518, 2.67], [3.777, 5.036, 2.67], [3.777, 7.553, 2.67], [3.777, 0.0, 2.67], [3.777, 2.518, 2.67], [2.518, 2.518, 3.561], [2.518, 5.036, 3.561], [2.518, 7.553, 3.561], [2.518, 0.0, 3.561], [5.036, 2.518, 3.561], [5.036, 5.036, 3.561], [5.036, 7.553, 3.561], [0.0, 0.0, 3.561], [2.518, 1.259, 4.443], [2.517, 6.293, 4.444], [2.517, 3.777, 4.444], [2.516, 8.813, 4.443], [5.034, 3.776, 4.456], [5.037, 1.259, 4.456], [-0.001, 8.812, 4.456], [5.035, 6.295, 4.456], [1.274, 6.295, 5.339], [3.762, 1.26, 5.338], [3.761, 6.293, 5.338], [3.76, 3.777, 5.339], [3.759, 8.812, 5.339], [1.273, 8.813, 5.339], [1.273, 3.776, 5.338], [1.274, 1.262, 5.339], [3.759, 7.552, 6.226], [3.76, 5.035, 6.228], [1.272, 7.554, 6.226], [3.76, 0.001, 6.225], [1.272, 0.001, 6.227], [3.759, 2.518, 6.229], [1.273, 2.518, 6.23], [1.274, 5.036, 6.228], [5.034, 7.554, 7.064], [5.032, -0.001, 7.064], [5.035, 5.035, 7.064], [5.033, 2.516, 7.065], [2.516, 10.067, 7.166], [2.516, 2.514, 7.171], [2.516, 7.554, 7.166], [2.517, 5.038, 7.169], [-0.002, 8.813, 7.916], [5.033, 3.777, 7.916], [-0.0, 6.295, 7.914], [5.034, 1.257, 7.918], [2.517, 3.776, 8.093], [2.515, 8.81, 8.096], [2.519, 6.296, 8.093], [2.514, 1.253, 8.095], [3.869, 3.773, 8.906], [3.868, 8.813, 8.906], [3.87, 6.296, 8.905], [1.164, 3.775, 8.904], [1.165, 6.292, 8.904], [1.162, 1.258, 8.909], [1.161, 8.808, 8.906], [3.867, 1.256, 8.907], [4.225, 5.034, 9.709], [0.808, 2.518, 9.717], [4.224, 7.554, 9.716], [4.225, 2.514, 9.716], [0.806, 10.068, 9.717], [0.807, 5.034, 9.709], [0.805, 7.548, 9.712], [4.222, 10.069, 9.718], [3.79, 5.034, 10.713], [1.241, 10.068, 10.722], [3.79, 2.513, 10.721], [1.238, 2.521, 10.724], [3.79, 7.555, 10.72], [1.238, 5.029, 10.713], [1.238, 7.549, 10.716], [3.788, 10.062, 10.722], [2.536, 1.243, 14.371], [2.535, 7.973, 14.375], [2.535, 4.583, 14.377], [0.018, 2.915, 15.417], [0.018, 9.635, 15.416], [0.018, 6.275, 15.414], [2.541, 6.275, 17.135], [2.541, 9.633, 17.14], [2.541, 2.916, 17.141], [0.024, 7.952, 18.149], [0.024, 1.24, 18.158], [0.024, 4.598, 18.149], [2.543, 7.954, 20.096], [2.543, 1.241, 20.1], [2.543, 4.599, 20.096], [0.026, 9.629, 21.058], [0.026, 2.922, 21.057], [0.026, 6.276, 21.061], [2.548, 9.628, 23.01], [2.548, 2.924, 23.01], [2.548, 6.276, 23.014]]}, "structure_relaxed_in_r2scan": {"lattice_angstrom": [[5.035, 0.0, 0.0], [0.0, 10.071, 0.0], [0.023, -0.034, 39.447]], "species": ["Sc", "Sc", "Sc", "Sc", "Sc", "Sc", "Sc", "Sc", "Sc", "H", "H", "H", "H", "H", "H", "H", "H", "C", "C", "C", "C", "C", "C", "C", "C", "C", "C", "C", "C", "C", "C", "C", "C", "C", "C", "C", "C", "C", "C", "C", "C", "C", "C", "C", "C", "C", "C", "C", "C", "C", "C", "C", "C", "C", "C", "C", "C", "C", "C", "C", "C", "C", "C", "C", "C", "C", "C", "C", "C", "C", "C", "C", "C", "C", "C", "C", "C", "C", "C", "C", "C", "C", "C", "C", "C", "C", "C", "C", "C", "C", "C", "C", "C", "C", "C", "C", "C", "C", "C", "C", "C", "C", "C", "C", "C", "C", "C", "C", "C", "C", "C", "C", "C", "C", "C", "C", "C", "C", "C", "C", "C", "C", "C", "C", "C", "C", "C", "C", "C", "C", "C", "C", "C", "C", "C", "C", "C", "C", "C", "C", "C", "C", "C", "C", "C", "C", "C", "C", "C", "C", "C", "C", "C", "C", "C", "C", "C", "C", "C", "C", "C", "C", "C", "C", "C", "C", "C", "C", "C", "C", "C", "C", "C", "C", "C", "C", "C", "C", "C", "C", "C", "C", "C", "C", "C", "C", "C", "C", "C", "C", "C", "C", "C", "H", "H", "H", "H", "H", "H", "H", "H", "Sc", "Sc", "Sc", "Sc", "Sc", "Sc", "Sc", "Sc", "Sc", "Sc", "Sc", "Sc", "Sc", "Sc", "Sc", "Sc", "Sc", "Sc", "Sc", "Sc", "Sc"], "cartesian_positions_angstrom": [[0.003, 1.275, -15.453], [0.003, 7.99, -15.447], [0.003, 4.635, -15.45], [2.52, 1.275, -13.744], [2.521, 7.988, -13.738], [2.521, 4.636, -13.742], [0.002, 2.956, -12.708], [0.001, 9.671, -12.698], [0.003, 6.311, -12.7], [1.255, 1.258, -9.837], [3.784, 8.807, -9.831], [1.255, 6.295, -9.826], [3.79, 1.26, -9.834], [1.256, 8.812, -9.835], [3.774, 6.292, -9.836], [1.257, 3.778, -9.834], [3.785, 3.782, -9.835], [0.809, 6.294, -8.823], [0.816, 1.257, -8.831], [4.221, 6.291, -8.833], [4.229, 1.26, -8.828], [4.226, 8.811, -8.827], [0.814, 8.814, -8.83], [4.228, 3.779, -8.831], [0.815, 3.776, -8.829], [1.17, 7.556, -8.02], [1.172, 0.0, -8.02], [3.868, 7.55, -8.022], [3.867, 5.035, -8.019], [3.871, 2.52, -8.023], [3.871, 0.001, -8.02], [1.169, 5.034, -8.016], [1.17, 2.516, -8.021], [2.519, 7.555, -7.212], [2.521, 2.516, -7.215], [2.519, 5.033, -7.209], [2.522, 10.073, -7.213], [5.039, 0.001, -7.029], [5.035, 5.036, -7.026], [0.0, 7.555, -7.03], [5.038, 2.518, -7.03], [2.518, 8.814, -6.286], [2.516, 6.296, -6.286], [2.517, 3.772, -6.284], [2.515, 1.26, -6.285], [5.034, 3.775, -6.177], [5.032, 1.26, -6.178], [5.036, 8.814, -6.179], [0.001, 6.296, -6.177], [3.764, 8.812, -5.341], [1.272, 8.813, -5.34], [3.762, 6.296, -5.342], [1.271, 3.775, -5.34], [3.762, 3.778, -5.338], [1.273, 6.294, -5.338], [1.27, 1.257, -5.341], [3.76, 1.258, -5.34], [3.763, 7.554, -4.451], [1.273, 7.554, -4.451], [3.763, 10.07, -4.451], [3.763, 2.517, -4.451], [3.763, 5.038, -4.45], [1.273, 10.071, -4.45], [1.272, 5.034, -4.45], [1.273, 2.516, -4.451], [2.518, 7.553, -3.561], [2.518, 0.0, -3.561], [2.518, 2.518, -3.561], [2.518, 5.036, -3.561], [0.0, 7.553, -3.561], [0.0, 0.0, -3.561], [0.0, 2.518, -3.561], [5.036, 5.036, -3.561], [2.518, 8.812, -2.67], [2.518, 1.259, -2.67], [2.518, 3.777, -2.67], [2.518, 6.294, -2.67], [0.0, 8.812, -2.67], [0.0, 1.259, -2.67], [5.036, 3.777, -2.67], [5.036, 6.294, -2.67], [3.777, 6.294, -1.78], [3.777, 8.812, -1.78], [3.777, 1.259, -1.78], [3.777, 3.777, -1.78], [1.259, 6.294, -1.78], [1.259, 8.812, -1.78], [1.259, 1.259, -1.78], [1.259, 3.777, -1.78], [3.777, 7.553, -0.89], [3.777, 10.071, -0.89], [3.777, 2.518, -0.89], [3.777, 5.036, -0.89], [1.259, 7.553, -0.89], [1.259, 10.071, -0.89], [1.259, 2.518, -0.89], [1.259, 5.036, -0.89], [0.0, 5.036, 0.0], [0.0, 7.553, 0.0], [0.0, 0.0, 0.0], [0.0, 2.518, 0.0], [2.518, 5.036, 0.0], [2.518, 7.553, 0.0], [2.518, 0.0, 0.0], [2.518, 2.518, 0.0], [0.0, 6.294, 0.89], [0.0, 8.812, 0.89], [0.0, 1.259, 0.89], [5.036, 3.777, 0.89], [2.518, 6.294, 0.89], [2.518, 8.812, 0.89], [2.518, 1.259, 0.89], [2.518, 3.777, 0.89], [1.259, 3.777, 1.78], [1.259, 6.294, 1.78], [1.259, 8.812, 1.78], [1.259, 1.259, 1.78], [3.777, 3.777, 1.78], [3.777, 6.294, 1.78], [3.777, 8.812, 1.78], [3.777, 1.259, 1.78], [1.259, 5.036, 2.67], [1.259, 7.553, 2.67], [1.259, 0.0, 2.67], [1.259, 2.518, 2.67], [3.777, 5.036, 2.67], [3.777, 7.553, 2.67], [3.777, 0.0, 2.67], [3.777, 2.518, 2.67], [2.518, 2.518, 3.561], [2.518, 5.036, 3.561], [2.518, 7.553, 3.561], [2.518, 0.0, 3.561], [5.036, 2.518, 3.561], [5.036, 5.036, 3.561], [5.036, 7.553, 3.561], [0.0, 0.0, 3.561], [2.52, 1.259, 4.445], [2.518, 6.294, 4.444], [2.518, 3.777, 4.444], [2.518, 8.812, 4.445], [5.035, 3.777, 4.457], [5.039, 1.259, 4.457], [-0.0, 8.812, 4.458], [5.037, 6.294, 4.457], [1.276, 6.294, 5.342], [3.764, 1.257, 5.341], [3.762, 6.292, 5.34], [3.76, 3.775, 5.34], [3.761, 8.811, 5.342], [1.275, 8.814, 5.341], [1.274, 3.776, 5.34], [1.278, 1.26, 5.342], [3.764, 7.551, 6.229], [3.764, 5.033, 6.23], [1.272, 7.554, 6.229], [3.763, -0.001, 6.231], [1.273, 0.001, 6.231], [3.762, 2.516, 6.23], [1.274, 2.519, 6.231], [1.274, 5.034, 6.23], [5.036, 7.552, 7.069], [5.036, -0.001, 7.069], [5.037, 5.034, 7.068], [5.035, 2.515, 7.066], [2.518, 10.068, 7.176], [2.518, 2.513, 7.176], [2.518, 7.551, 7.173], [2.519, 5.034, 7.174], [-0.0, 8.811, 7.92], [5.035, 3.774, 7.917], [0.002, 6.293, 7.919], [5.037, 1.258, 7.92], [2.517, 3.774, 8.101], [2.518, 8.808, 8.102], [2.518, 6.293, 8.101], [2.517, 1.255, 8.104], [3.867, 3.776, 8.909], [3.867, 8.809, 8.912], [3.867, 6.292, 8.909], [1.167, 3.776, 8.909], [1.17, 6.292, 8.911], [1.168, 1.254, 8.914], [1.168, 8.809, 8.911], [3.868, 1.255, 8.911], [4.227, 5.034, 9.718], [0.811, 2.516, 9.718], [4.225, 7.55, 9.72], [4.226, 2.516, 9.717], [0.81, 10.066, 9.723], [0.812, 5.034, 9.719], [0.81, 7.55, 9.719], [4.225, 10.068, 9.721], [3.805, 5.035, 10.728], [1.232, 10.066, 10.733], [3.803, 2.517, 10.726], [1.233, 2.516, 10.728], [3.803, 7.55, 10.73], [1.233, 5.035, 10.729], [1.232, 7.55, 10.729], [3.803, 10.066, 10.731], [2.539, 1.241, 14.342], [2.539, 7.954, 14.341], [2.539, 4.599, 14.342], [0.022, 2.918, 15.384], [0.022, 9.635, 15.383], [0.022, 6.277, 15.381], [2.54, 6.277, 17.094], [2.54, 9.634, 17.094], [2.54, 2.918, 17.095], [0.023, 7.954, 18.133], [0.023, 1.241, 18.134], [0.023, 4.599, 18.133], [2.542, 7.955, 20.059], [2.542, 1.241, 20.061], [2.542, 4.599, 20.06], [0.025, 9.632, 21.028], [0.025, 2.921, 21.028], [0.025, 6.277, 21.03], [2.544, 9.632, 22.952], [2.544, 2.921, 22.953], [2.544, 6.278, 22.955]]}}], "run_times": ["structure search with the learned potential PET-MAD (222 atoms): 1,336 s on 16 vCPUs (AMD EPYC).", "r²SCAN relaxation in our DFT code (222 atoms): 358 s on 16 vCPUs (AMD EPYC).", "r²SCAN single point in our DFT code (222 atoms): 699 s on 16 vCPUs (AMD EPYC)."]}